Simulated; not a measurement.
{"formula": "MgFe2Rh4Al", "space_group": "P4/mmm", "property": "optical response and colour of a metal", "method": {"name": "r²SCAN", "program": "dft", "known_error": "In our tests on 21 metals, its reflectance near 633 nm missed the measured one by 4 percentage points in the median, but by 19 to 28 in copper, TiN and AuAl₂, and in an earlier test by 38 in VN."}, "notes": ["The spectrum is that of independent particles, without local fields or spin–orbit coupling. The free electrons' damping isn't calculated, but taken as 0.1 eV. The transitions between bands are smeared by 0.1 eV, and their lifetimes, which would smooth peaks and dips, are left out.", "A reflectance is a flat surface's at normal incidence, and the colour is that of its mirror reflection in daylight. They and ε are means over polarisations. The film is free-standing and has that mean ε, and the sunlight is AM1.5G. The sphere is far smaller than the wavelength, and a value for a range is a mean over photon energy.", "These are the figures of the magnetic order that is given, and can change much with that order. The plasma energy and colour can be far off if the moments are false.", "The lowest plasmon is taken as the first energy at which ε₁ rises through zero with an ε₂ under 2, or under 5 if that zero is sharp. The strongest peak of energy loss can lie far higher. Over 8 eV ε₁ often grazes zero, so the plasmon can be many eV wide, and another zero could have counted. Its energy hasn't been tested against measurement.", "The remaining notes are on the crystal's structure and ground state.", "r²SCAN can give a metal moments that are too large, or that the real one lacks, and can choose the wrong order."], "structure": {"cell": {"a": 4.245, "c": 6.023}, "sites": [["Mg", "1a", 0, 0, 0], ["Fe", "1b", 0, 0, 0.5], ["Fe", "1c", 0.5, 0.5, 0], ["Rh", "4i", 0, 0.5, 0.256], ["Al", "1d", 0.5, 0.5, 0.5]], "relaxed_in": "r²SCAN", "starting_structure": "a calculated one from the Open Quantum Materials Database"}, "values": {"unscreened_plasma_energy_of_free_electrons_eV": 4.02, "polarisation_of_plasmon_and_onset": "none, as they are those of the mean ε", "lowest_plasmon_eV": 16.76, "interband_onset_eV": null, "reflectance_percent": {"450 nm": 60, "550 nm": 58, "633 nm": 58, "650 nm": 58}, "permittivity_at_633_nm": {"ε1": 7.2, "ε2": 32}, "interband_ε2": {"0.5 eV": 7.8, "0.75 eV": 10, "1 eV": 17, "1.25 eV": 27, "1.5 eV": 36, "2 eV": 32, "3 eV": 20, "5 eV": 5.7}, "colour_CIELAB": {"L*": 81, "a*": 2, "b*": -1, "C*": 2}, "sunlight_absorbed_by_an_opaque_piece_percent": 43, "daylight_through_a_10_nm_film_percent": 15, "width_of_hyperbolic_range_eV": 0.0, "absorption_of_a_small_sphere_in_water_um2_per_um3": {"400 to 700 nm": 10, "700 to 1350 nm": 3.0}, "mean_interband_ε2_from_800_to_2500_nm": 20}, "ground_state": {"method": "r²SCAN", "program": "dft", "energy_above_hull_meV_per_atom": 0, "magnetic_order": "ferromagnetic"}, "notes_on_the_results": {"notes": ["The DFT code found the electrons' ground state again for the spectrum, with its own PAW datasets, at the structure that an earlier build had relaxed. The spectrum's ε₁ includes, at each photon energy, the part from the empty bands above those that are summed, and from the atoms' cores where their datasets allow that.", "The mean ε₁ first rises through zero at 0.67 eV, but with an ε₂ of 14 that is too damped to count as a plasmon. The lowest zero that is sharp, or has little loss, is the plasmon at 16.76 eV.", "Up to 8 eV, the mean ε₂ of the transitions between bands has a local peak of 36 at 1.5 eV. It is already over 1 at 0.3 eV, the lowest energy that is looked at, so no onset is given. A clear window, in which it stays under 1 just above the plasmon, is looked for only where the plasmon lies under 5 eV.", "The absorption of a small sphere of it in water has no strong, clear peak between 0.5 and 5 eV, but rises to 90 μm² per μm³ by 5 eV. The sphere's plasmon needs ε₁ near −3.5 and a small ε₂.", "From 7.48 eV to 7.73 eV, ε₁ is negative for one polarisation and positive for another, and that is the widest of several such stretches. But to count as hyperbolic it has to be larger in size than ε₂ in both, and no such range is 0.05 eV wide. Within that stretch it comes nearest at 7.69 eV, where ε is 0.06 + 3.6i across c and −0.06 + 3.5i along c.", "ε₁ only grazes zero at the plasmon of 16.76 eV, so a small change in ε₁ would remove that crossing. At energies just above the plasmon it stays under 0.03, and it turns negative again at 18.44 eV. Its widest positive stretch after that is from 18.95 eV to the spectrum's end, at 24.00 eV."]}, "run_times": {"this_property": ["r²SCAN single point with independent-particle optics (8 atoms, 768 k-points, 65 empty bands, k·p interpolation between 384 of the k-points, spin-polarised): 58 s on 16 vCPUs (Intel Xeon)."]}}